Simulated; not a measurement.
{"formula": "Cd4TeSe3", "space_group": "R3m", "property": "point defect", "of": {"defect": "F on Te's site"}, "method": {"name": "DD-RSH-CAM supercell at one k-point, with the atoms held where r²SCAN+rVV10 left them after a search in PBEsol, and corrected for its size", "program": "VASP 6.6.1, with our DFT code for the band gap and the permittivities, and pydefect 0.10.1 for the correction", "known_error": "Seventeen donors' levels were 0.19 eV from measured ones on average, but the six deeper than 0.1 eV were 0.4 off and the worst 1.7."}, "notes": ["Those differ slightly, which adds to the error of any difference between the runs, and can by itself fail a check.", "Charges from +1 to −1 were calculated, in a supercell of 56 atoms whose images lie 11.6 Å apart. There, at one mean-value k-point, away from Γ, VASP relaxed nine defect structures with PBEsol, and then, with r²SCAN+rVV10, the best at each charge that the defect held. A relaxation stops, often at its first step in the second functional, once it is predicted to gain under 4 meV more in the first or 8 meV in the second, and that gain is counted. One that runs out of steps may have up to 50 meV left. The size correction (after Kumagai and Oba) uses a static permittivity of 9.8 to 10.0 by axis, from our DFT code's perturbation theory with r²SCAN. That functional gives this crystal a direct gap of only 0.53 eV, so the permittivity is a rough one, from a coarse k-mesh that avoids the points of high symmetry.", "VASP then ran DD-RSH-CAM on four of the defect's structures and on the perfect cell, with the atoms held. Those are the states that were stable in r²SCAN or might become so, and the hybrid hasn't tested any other charge. The valence-band top is the perfect cell's highest level, moved by r²SCAN's step from its k-point to the true top, and the gap of 1.3 eV is DD-RSH-CAM's by our DFT code. These values leave out spin–orbit coupling, which narrows the ground state's gap by 0.26 eV. DD-RSH-CAM's share of exact exchange falls from 100% at short range to 14% at long range, which is the inverse of the crystal's electronic permittivity, and is half way between at 0.4 Å.", "Only the nearest neighbours are listed, so longer bonds may be left out.", "A shallow level's depth isn't the hybrid's own, since the model takes its mass and permittivity from the study in r²SCAN.", "The remaining notes are on the crystal's structure and ground state.", "The ground state's two gaps alone don't show whether spin–orbit coupling has inverted the bands.", "With spin–orbit coupling a gap in r²SCAN+rVV10 is usually too narrow, unless the bands are inverted, so it needn't be nearer the real one than the gap without."], "caution": "The crystal's structure or ground state is in some doubt; see the notes after the results.", "values": {"host_band_gap_eV": 1.31, "stable_charges": [1, 0], "transition_levels": [{"charges": "+1/0", "above_valence_band_eV": 1.3, "below_conduction_band_eV": 0.01, "kind": "shallow donor"}]}, "structure": {"cell": {"a": 4.388, "c": 42.991}, "sites": [["Cd", "3a", 0, 0, 0], ["Cd", "3a", 0, 0, 0.2419], ["Cd", "3a", 0, 0, 0.4943], ["Cd", "3a", 0, 0, 0.747], ["Te", "3a", 0, 0, 0.3074], ["Se", "3a", 0, 0, 0.0612], ["Se", "3a", 0, 0, 0.5559], ["Se", "3a", 0, 0, 0.8085]], "relaxed_in": "r²SCAN+rVV10", "starting_structure": "a calculated one from the Alexandria database"}, "ground_state": {"method": "r²SCAN+rVV10", "program": "our DFT code", "energy_above_hull_meV_per_atom": 14, "magnetic_order": "none"}, "notes_on_the_results": {"notes": ["As the Fermi level rises through the gap, the defect's charge goes from +1 to 0. (+1/0) is shallow: no deeper state of its electron was found, and a hydrogen-like model with a calculated band mass of 0.11 free-electron masses binds it by roughly 0.015 eV. No negative state was found to be stable in the gap (though the crossing (+1/−1) lies only 0.10 eV inside the conduction band).", "Counting from the valence-band top, the study from r²SCAN+rVV10's energies, in HSE06's gap of 0.9 eV, has (+1/0) shallow, about 0.015 eV from the conduction-band bottom by a hydrogen-like model.", "At a charge of +1, it has 3 Cd at 2.33 Å, where Te had 4 Cd at 2.77 to 2.82 Å (of which 1 Cd is now 4.25 Å away), and lies 0.8 Å off the site.", "The remaining notes are on the crystal's structure and ground state.", "Another structure of this formula, one from the Materials Project in space group Pmm2, lies 6 meV per atom below the crystal.", "In r²SCAN+rVV10, a gap as narrow as this crystal's is often half the real one, or less."]}, "run_times": {"this_property": ["Our DFT code, r²SCAN DFPT permittivity and Born charges with their ground state (8 atoms, 196 k-points, further k-points of its own for the field's response): 56 s on 16 vCPUs (AMD EPYC).", "Our DFT code, RPA@r²SCAN dielectric matrix at one q-point with its ground state (8 atoms, 4 k-points, 997 empty bands, 150 eV screening cutoff): 18 s on 16 vCPUs (AMD EPYC).", "Our DFT code, DD-RSH-CAM single point (8 atoms, 100 k-points): 80 min on 16 vCPUs (AMD EPYC).", "Our DFT code, r²SCAN single point, 2 runs (8 atoms): 10 s (49 k-points) and 12 s (196 k-points) on 4 vCPUs (AMD EPYC).", "Our DFT code, r²SCAN single point with band energies, 3 runs (8 atoms): from 11 s (100 k-points, bands at 4 k-points) to 22 s (98 k-points, bands at 59 k-points) on 4 vCPUs (AMD EPYC), summing to 45 s.", "Our DFT code, HSE06 single point (8 atoms, 100 k-points): 40 min on 16 vCPUs (AMD EPYC).", "Our DFT code, r²SCAN DFPT permittivity and Born charges with their ground state (8 atoms, 49 k-points): 7.3 min on 4 vCPUs (AMD EPYC).", "Our DFT code, r²SCAN DFPT Γ-point phonons with their ground state (8 atoms, 49 k-points): 9.7 min on 16 vCPUs (AMD EPYC).", "pydefect, finite-size charge corrections, 10 runs: 2 to 3 s each on 4 vCPUs, summing to 22 s.", "Its runs, timed or not, include those on the perfect crystal, and the semilocal search for the defect's structures."]}}